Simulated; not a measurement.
{"formula": "Y3Ir2AuIn3", "space_group": "P-62m", "property": "Mössbauer parameters", "of": {"nucleus": "193Ir"}, "method": {"name": "r²SCAN", "program": "dft", "known_error": "These runs use's own PAW data, which differ from the ground state's."}, "notes": ["Spin–orbit coupling is left out, which can move the gradients at and beside Ir, Au and In. In our tests it moved some heavy elements' by next to nothing, and Bi's in Bi₂Se₃ by over half."], "values": {"sites": {"Ir": {"isomer_shift_mm_per_s": 1.01, "quadrupole_splitting_mm_per_s": 5.27, "Vzz_1e21_V_per_m2": 34.1, "asymmetry": 0, "Vzz_axis": "along c"}}}, "structure": {"cell": {"a": 7.635, "c": 3.867}, "sites": [["Y", "3f", 0.4092, 0, 0], ["Ir", "2d", "1/3", "2/3", 0.5], ["Au", "1a", 0, 0, 0], ["In", "3g", 0.7315, 0, 0.5]], "relaxed_in": "r²SCAN", "starting_structure": "a calculated one from the Open Quantum Materials Database"}, "ground_state": {"method": "r²SCAN", "program": "dft", "energy_above_hull_meV_per_atom": 23, "magnetic_order": "none"}, "notes_on_the_results": {"notes": ["The parameters are for atoms at rest. Velocities are for the γ ray of 73 keV. The splitting has the sign of eQVzz, for the ground level's tabulated quadrupole moment Q of +751 mb (Stone, IAEA, INDC(NDS)-0833, 2021).", "By Löwdin's projections in the DFT code, Ir's d orbitals hold 8.21 electrons, and dxy + dx²−y² − (dxz + dyz)/2 − dz² is −0.04, with z along the axis of Vzz. These counts move charge from anions to cations, so they compare only between sites with like neighbours, and to about 0.03 electron. A positive imbalance makes Vzz more positive, but uneven p orbitals, which aren't counted, often outweigh it.", "The isomer shift is against Ir metal, from the density at the nucleus by a straight line that is fitted to the measured shifts of 7 sites. So few sites make the known error itself unsure, and five of them are complex ions, which we calculated in salts of our own choice."]}, "run_times": {"this_property": ["r²SCAN single point with electric field gradients (9 atoms, 2,541 k-points): 3.2 min on 4 vCPUs (Intel Xeon).", "r²SCAN single point with electric field gradients on a coarser k-mesh as a check (9 atoms, 1,377 k-points): 40 s on 4 vCPUs (Intel Xeon).", "r²SCAN single point (9 atoms, 637 k-points): 32 s on 4 vCPUs (AMD EPYC).", "Together these used 18 vCPU-minutes."]}}